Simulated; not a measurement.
{"formula": "Sc3TaFe8", "space_group": "P3m1", "property": "orbital make-up of the electronic states", "method": {"name": "r²SCAN, with Löwdin's projections of the states", "program": "our DFT code", "known_error": "In our tests on 61 crystals, our DFT code and VASP agreed within 0.05 eV on a centre and 1 point on a share nine times in ten, but another choice of orbitals often changes a share by 10 to 60% of itself, and typically moves a centre by 0.1 eV, or by 0.3 for an early metal's d and 0.7 for a metal's p."}, "notes": ["Our DFT code projects the states on free atoms' orbitals, made orthogonal by Löwdin's method, and our own script averages over energy, so counts and shares are approximate.", "A shell's centre is the mean energy of the middle 80% of its filled states, over all its element's atoms, and its marks are the means around their 10% and 90% points. Its count includes its share of the bonds, so a formally empty shell has one too.", "Energies are from the Fermi level, and states are counted down to −12 eV, or −17 for Sc 3d and Ta 5d. A shell may have gaps between its marks, so its centre is a mean and needn't be a level. Weight in a distant band can pull a mark far out, and the centre too.", "Densities of states are of both spins, and are converged to about 5%, except beside narrow peaks and in dips. Those at the Fermi level are averaged over about 0.1 eV, so beside a steep edge they take in its tail.", "The rest of the states lies in shells that aren't named, such as most elements' outer s, or in no orbital, as between the atoms. Most metals' empty p shells aren't projected on, so their neighbours' counts and shares take in part of that weight.", "The d shell of Sc is wide enough to take in part of the neighbours' states, so its weight in the filled states and at the Fermi level can be too high.", "These states are calculated without spin–orbit coupling, which would split Ta 5d.", "The remaining notes are on the crystal's structure and ground state.", "r²SCAN puts the magnetic metals Cr, Fe and Co too low in energy beside many of their compounds, so one that has been made can seem unstable, most of all where that element is among its competing phases.", "The magnetic orders were compared without spin–orbit coupling, which is strong on Ta, and can change which is lowest.", "r²SCAN can give a metal moments that are too large, or that the real one lacks, and can choose the wrong order."], "values": {"filled_shells": {"Sc 3d": {"electrons_per_atom": 2.0, "centre_eV": -1.69, "lower_mark_eV": -4.0, "upper_mark_eV": -0.4}, "Ta 5d": {"electrons_per_atom": 4.0, "centre_eV": -2.32, "lower_mark_eV": -4.2, "upper_mark_eV": -0.7}, "Fe 3d": {"electrons_per_atom": 6.8, "centre_eV": -2.29, "lower_mark_eV": -4.0, "upper_mark_eV": -0.7}}, "states_at_the_fermi_level_per_eV_per_atom": 0.31, "mean_states_per_eV_per_atom_in_ranges_from_the_fermi_level": {"−1.5 to 0 eV": 1.35, "−0.3 to 0 eV": 0.47, "0 to 0.3 eV": 0.41, "0 to 1.5 eV": 0.76}, "shares_at_the_fermi_level_percent": {"Fe 3d": 45, "Sc 3d": 16, "Ta 5d": 13, "the rest": 26}, "states_at_the_fermi_level_per_eV_per_atom_of_its_element": {"Sc 3d": 0.2, "Ta 5d": 0.48, "Fe 3d": 0.21}}, "structure": {"cell": {"a": 4.951, "c": 8.08}, "sites": [["Sc", "1a", 0, 0, 0], ["Sc", "1a", 0, 0, 0.3754], ["Sc", "1b", "1/3", "2/3", 0.5001], ["Ta", "1b", "1/3", "2/3", 0.8747], ["Fe", "1c", "2/3", "1/3", 0.4361], ["Fe", "1c", "2/3", "1/3", 0.9375], ["Fe", "3d", 0.4989, 0.5011, 0.1825], ["Fe", "3d", 0.8344, 0.1656, 0.6914]], "relaxed_in": "r²SCAN", "starting_structure": "a calculated one, made by putting other elements into a structure from the Materials Project or the Crystallography Open Database and relaxing it with the learned potential PET-OMat"}, "ground_state": {"method": "r²SCAN", "program": "our DFT code", "energy_above_hull_meV_per_atom": 18, "magnetic_order": "ferrimagnetic"}, "notes_on_the_results": {"notes": ["Within 1.5 eV of the Fermi level the density of states, per eV and atom and averaged over about 0.1 eV, is highest (2.00) at −1.05 eV. Within 1.5 eV of the Fermi level it is lowest (0.31) at −0.05 eV.", "The remaining notes are on the crystal's structure and ground state.", "The crystal lies 18 meV per atom above another structure of this formula, one from Alexandria in space group R3m."]}, "run_times": {"this_property": ["Our DFT code, r²SCAN single point with density of states (12 atoms, 320 k-points, 1,800-point k-mesh for the density of states, spin-polarised): 3.0 min on 16 vCPUs (Intel Xeon)."]}}